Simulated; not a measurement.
{"step": "NH* + O* → OH* + N*", "face": "Ru(0001)", "about": "Part of a network of reactions for the thermal atomic layer deposition of Ru on itself. The slab was cut from the crystal at rev-vdW-DF2's lattice (a = 2.711, c = 4.276 Å), and is 6.4 Å thick, with its lowest 50% of atoms held. In rev-vdW-DF2's tests of this slab with Cl, CO and an adatom, a finer k-mesh than the energies' moved an energy of adsorption by up to 0.01 eV (0.5%), a wider cell (where the site was the same) by 0.01 eV (0.6%), and more held layers by 0.07 eV (3.3%), where the percentages are of those energies' mean size.", "method": "Plane-wave PAW DFT in our DFT code. rev-vdW-DF2 made the structures and vibrations, from starts that learned potentials proposed, and r²SCAN+rVV10, optB88-vdW and RPBE are single points on those structures. optB88-vdW is close kin to rev-vdW-DF2, so their agreement shows little, and RPBE has no dispersion, so it binds large fragments too weakly. A star marks what is adsorbed. Each fragment is alone in its cell on a clean face, where a film that grows is crowded and rough. Energies are electronic, with no zero-point energy unless they say so. The slab is Ru64, with its lowest 32 atoms held, in a cell of 1.02 nm² by 22.5 Å, with a dipole correction. Its k-mesh is 2×2 shifted for structures and 3×3 shifted for energies, which are extrapolated from a Gaussian smearing of 0.2 eV. Each energy had a search for lower electronic states. rev-vdW-DF2's also tested for a magnet, and the other methods have spin only where it found one. Wavenumbers are with the slab held still, so by the reduced mass the stretch of a bond to one of its atoms is too low, by up to about half where that atom is much the lighter. Reactants and products are each at their lowest found, and apart, from runs that aren't among those timed here. Atoms count as bonded within 1.22 times the sum of their covalent radii plus 0.1 Å, and hollows of different stacking aren't told apart.", "search": "The learned potential PET-MAD began 18 scans and 40 guesses with the bonds half made, and refined the lowest, which it also tried at 24 other places. Another learned potential climbed from 32 copies of the lowest tops. DFT tried 1 of the lowest paths, and a lower one may exist. Moves between sites and conformers are taken to be faster than the step. One calculator jumped between all these structures, which is the likely cause of any warning on its trajectory's energy.", "known_errors": ["Against 15 barriers of small molecules on Ru, Rh, Ir and NiAl, derived from measurements (three are those of functionals that match molecular beams, one of them RPBE), the mean absolute error was 0.41 eV (46% of the mean size) in rev-vdW-DF2, 0.50 (55%) in r²SCAN+rVV10, 0.35 (39%) in optB88-vdW and 0.16 (18%) in RPBE. On average rev-vdW-DF2 put the 7 from the gas 0.56 eV (77%) too low, the 5 splittings on the surface 0.29 eV (31%) too low and the 3 recombinations 0.28 eV (22%) too high. In rev-vdW-DF2, 29 differences between them of over 0.2 eV (0.87 on average) were 58% off, and 86% had the right sign. So rev-vdW-DF2 missed our pass mark (0.2 eV and 25%, with differences under 50% off and 85% right in sign). RPBE met it. Trends between faces are barely tested. No measured case had a halogen, a precursor or a large ligand, or was on Mo or a silicide.", "A random 162 steps were searched again on PET-MAD alone, about three times as hard and from another seed. In rev-vdW-DF2 its top was over 0.1 eV lower (about 14% of a typical barrier) in 24, and that much higher in 11. Only 10 of the lower ones were converged saddles that lead to the products, and those were at most 0.5 eV lower.", "As a test of the program alone, VASP made r²SCAN+rVV10 single points on the same structures for 1099 steps of smaller fragments without spin. Its barriers differed from our DFT code's by a mean 0.004 eV (0.6% of their mean size), and by at most 0.03."], "outcome": "The top is a saddle that was converged on DFT's forces, with a negative curvature along its mode. DFT relaxations from its two sides gave the structures before and after it. Those could stop at 0.05 eV/Å, so either may be a shelf and no true minimum.", "top_above_the_reactants_eV": {"rev-vdW-DF2": 1.71, "r²SCAN+rVV10": 1.83, "optB88-vdW": 1.75, "RPBE": 1.67, "range": "0.16 eV, 9% of their mean size (0.12 eV without RPBE)"}, "reaction_energy_eV": {"rev-vdW-DF2": 0.55, "r²SCAN+rVV10": 0.56, "optB88-vdW": 0.56, "RPBE": 0.51, "range": "0.05 eV, 9% of their mean size (0.01 eV without RPBE)", "signs": "agree"}, "rates": {"about": "By transition-state theory, at kT/h over the highest in free energy of the top and the two sides, with no tunnelling, diffusion or count of equivalent paths. Where two fragments meet, a constant is per site, and is to be multiplied by both coverages. The adsorbate's atoms vibrate harmonically on a rigid slab, with imaginary modes and those under 50 cm⁻¹ raised to that, which understates the entropy of what is loosely bound.", "°C": [200, 300, 400], "forward": {"rev-vdW-DF2_zero_point_change_to_the_top_eV": -0.15, "rev-vdW-DF2_prefactor_over_the_top_at_300_°C_per_s": "1.3e+13", "log10_rate_constant_per_s": {"rev-vdW-DF2": [-3.6, -0.6, 1.5], "r²SCAN+rVV10": [-4.9, -1.7, 0.5], "optB88-vdW": [-4.0, -1.0, 1.2], "RPBE": [-3.2, -0.3, 1.7], "range": [1.7, 1.4, 1.2], "range_without_RPBE": [1.3, 1.1, 1.0]}}, "backward": {"rev-vdW-DF2_zero_point_change_to_the_top_eV": -0.12, "rev-vdW-DF2_prefactor_over_the_top_at_300_°C_per_s": "4.2e+12", "log10_rate_constant_per_s": {"rev-vdW-DF2": [1.5, 3.5, 4.8], "r²SCAN+rVV10": [0.3, 2.5, 4.0], "optB88-vdW": [1.2, 3.2, 4.6], "RPBE": [1.5, 3.5, 4.8], "range": [1.2, 1.0, 0.8], "range_without_RPBE": [1.2, 1.0, 0.8]}}}, "in_rev-vdW-DF2": {"apart": {"NH*": "N to 3 Ru", "O*": "O to 3 Ru", "N*": "N to 3 Ru", "OH*": "O to 3 Ru"}, "along_the_path": {"before": {"eV_against_the_top_on_the_structures_mesh": -1.47, "parting_N1–H2_Å": 1.03, "forming_H2–O3_Å": 3.06, "bonded": "N to 3 Ru; O to 3 Ru"}, "top": {"eV_against_the_top_on_the_structures_mesh": 0.0, "parting_N1–H2_Å": 1.3, "forming_H2–O3_Å": 1.3, "bonded": "N to 3 Ru; O to 2 Ru"}, "after": {"eV_against_the_top_on_the_structures_mesh": -0.98, "parting_N1–H2_Å": 3.27, "forming_H2–O3_Å": 0.97, "bonded": "N to 3 Ru; O to 3 Ru"}}, "at_the_top": {"bonds_to_the_slab_Å": {"N1–Ru(s)": [1.96, 2.0, 2.02], "O3–Ru(s)": [2.05, 2.1]}, "own_bonds_Å": {"N1–H2": 1.3}, "bader_charge_e": -1.4, "bader_charges_e": {"N1": -0.99, "H2": 0.51, "O3": -0.92}, "work_function_eV": {"clean": 5.3, "with_it": 5.38}, "d_band_centre_of_the_bonded_atoms_when_clean_eV": -1.46, "largest_move_of_a_slab_atom_Å": 0.12, "wavenumbers_cm-1": "1657i 239 303 426 468 503 566 1032 1444", "structure_Å": "N1 0.00 0.00 1.17; H2 -1.13 0.13 1.82; O3 -2.40 0.12 1.54; Ru(s) 0.06 1.61 0.05; Ru(s) 1.44 -0.87 0.10; Ru(s) -1.38 -0.90 0.01; Ru(s) -2.67 1.52 0.07"}}, "run_times": ["a search for a fragment's poses with the learned potential PET-MAD (66 atoms): 71 s on 16 vCPUs (AMD EPYC).", "a search for a step's saddles with the learned potential PET-MAD (67 atoms): 798 s on 16 vCPUs (AMD EPYC).", "rev-vdW-DF2 search for a saddle and its ends in our DFT code, with the learned potential PET-MAD choosing the steps (67 atoms): 273 s on 16 vCPUs (AMD EPYC).", "rev-vdW-DF2 relaxation of a slab in our DFT code (64 atoms): 29 s on 16 vCPUs (AMD EPYC).", "rev-vdW-DF2 single point on a slab in our DFT code, with a search for lower electronic states, 3 runs (64 to 67 atoms): 16 to 310 s each on 16 vCPUs (AMD EPYC).", "r²SCAN+rVV10 single point on a slab in our DFT code, with a search for lower electronic states, 2 runs (64 to 67 atoms): 110 to 130 s each on 16 vCPUs (AMD EPYC).", "optB88-vdW single point on a slab in our DFT code, with a search for lower electronic states, 2 runs (64 to 67 atoms): 32 to 35 s each on 16 vCPUs (AMD EPYC).", "RPBE single point on a slab in our DFT code, with a search for lower electronic states, 2 runs (64 to 67 atoms): 24 to 28 s each on 16 vCPUs (AMD EPYC).", "searches for saddles and their ends with a learned potential, and not DFT (67 atoms): 14 s on one shared H100.", "rev-vdW-DF2 force constants of an adsorbate by finite differences in our DFT code (67 atoms): 162 s on 16 vCPUs (AMD EPYC)."]}